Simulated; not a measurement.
{"molecule": "GeH2(NHMe2)", "what": "The cross section and rate for the ionisation of (dimethylamine)dihydridogermanium by electrons, with its polarisability, in the gas", "formula": "C2H9GeN", "ligands": {"NHMe2": "dimethylamine"}, "about": "Each species is calculated as one molecule in vacuum, in its lowest form found. Molecules are chosen to fill series, and some have never been made.", "series": ["The ions of MH2(NHMe2), in the gas", "The ions of GeH2L (L neutral), in the gas"], "method": {"structure": "The lowest form found of the neutral, a singlet, from starts that the learned potential OrbMol-v2 proposed. It was relaxed in ωB97X-D3(BJ), in PySCF.", "cross_section": "The binary-encounter-Bethe (BEB) model of Kim and Rudd (Phys. Rev. A 50, 3954), a formula with no fitted constant, on the binding and kinetic energies of Hartree–Fock orbitals from PySCF 2.15.1. Those are in def2-TZVP. The level with the largest share (96%) of the orbital that ωB97X-D3(BJ)'s ion lacks is moved to ωB97M-V's vertical ionisation energy, as is any that lies above that, and the others keep Hartree–Fock's energies, which are often too deep. The rates depend strongly on those levels, so they're rougher than the peak. It's the total over all the ions that a collision gives, but leaves out excitation followed by autoionisation. Orbitals of like energies are listed together. Atoms beyond Ne have that basis uncontracted, and SBKJC core potentials, after Huo and Kim (Chem. Phys. Lett. 319, 576). Ionisation from those cores is left out.", "on_G₀W₀'s_levels": "The same sum, on ωB97X-D3(BJ)'s orbitals in that basis, with their binding energies from PySCF's G₀W₀ (density-fitted, by analytic continuation), and with no level moved. Each estimates a band of the photoelectron spectrum, without spin–orbit coupling, though beyond about 20 eV a real band often breaks up into satellites. Levels that DFT puts deeper than 40 eV only keep DFT's energies, and are marked so. A level's make-up is Löwdin's, in the free atoms' orbitals.", "dipole_and_polarisability": "ωB97M-V without its VV10 term, in PySCF, with all electrons in x2c-TZVPPall and diffuse functions. The polarisability is the electronic part alone, from the dipole in small static fields."}, "checks_against_measurements": ["On 13 measured peak cross sections of main-group molecules (etchants, CO2 and halides of Si, Ga, Ge and Sn), BEB on Hartree–Fock's levels is off by a mean of 1.54 Å² (20.6%), and it misses the limits that were set beforehand (20% in values, 50% in their differences, and 85% of those with the right sign). Its mean signed error is -9.8%, and its largest is 3.71 Å². Its differences between related molecules are 38% off, and 10 of the 11 that are clearly not zero have the right sign. On those 13, BEB on G₀W₀'s levels is off by 22.7%, and misses the limits too. On 7 more (alcohols, oxides of nitrogen and C2H2), which are too few to judge, the two are off by 12.5% and 20.6%, or 16.1% and 19.5% with a rough value for SiMe4.", "The rates, and the cross sections away from the peak, aren't checked.", "On 240 measured photoelectron bands up to 20 eV, of 50 small closed-shell molecules with no metal (matched in order), G₀W₀ is off by a mean of 0.24 eV (1.6%) and at most 1.0 eV, which passes the limit of 3% that was set beforehand. On 58 measured first bands of closed shells, many with heavy atoms, G₀W₀ is off by a mean of 0.15 eV (1.3%) and at most 0.5 eV, which passes the limit of 3% that was set beforehand. Radicals' aren't checked.", "On 16 measured polarisabilities (of hydrides, halides, three metallocenes and OsO4), ωB97M-V is off by a mean of 0.31 Å³ (3.6%), which passes the limit of 6% that was set beforehand, as do its trends. It had no case like this one, so this counts as unchecked."], "vertical_ionisation_energy_eV": {"ωB97M-V": 7.71, "PBE0-D3(BJ)": 7.62, "r²SCAN-D4": 7.62, "B2GP-PLYP-D3(BJ)": 7.65, "CCSD(T)": 7.76}, "Hartree–Fock_orbitals_[binding_eV,kinetic_eV,electrons]": [[7.7, 12.0, 2, "moved to the ionisation energy"], [10.7, 13.9, 2], [12.2, 36.5, 2], [15.0, 32.7, 4], [15.8, 27.7, 2], [16.4, 18.6, 2], [17.4, 35.0, 2], [19.1, 25.9, 2], [19.7, 27.7, 2], [24.6, 37.4, 2], [26.9, 37.3, 2], [34.4, 47.1, 2], [307.0, 435.9, 4], [425.1, 601.9, 2]], "BEB_cross_section_Å²": {"8 eV": 0.118, "10 eV": 0.957, "12 eV": 1.89, "15 eV": 3.38, "20 eV": 6.03, "30 eV": 9.83, "50 eV": 12.5, "70 eV": 12.8, "100 eV": 12.1, "200 eV": 9.24, "500 eV": 5.27, "1000 eV": 3.16}, "its_peak": {"eV": 64, "Å²": 12.8}, "BEB_rate_coefficient_for_Maxwellian_electrons_m³_per_s": {"kT = 2 eV": {"value": 1e-15, "with_the_methods'_highest_and_lowest_ionisation_energies": [1e-15, 1.1e-15]}, "kT = 3 eV": {"value": 5.5e-15, "with_the_methods'_highest_and_lowest_ionisation_energies": [5.4e-15, 5.8e-15]}, "kT = 5 eV": {"value": 2.6e-14, "with_the_methods'_highest_and_lowest_ionisation_energies": [2.6e-14, 2.7e-14]}, "kT = 10 eV": {"value": 1.1e-13, "with_the_methods'_highest_and_lowest_ionisation_energies": [1.1e-13, 1.1e-13]}}, "on_G₀W₀'s_levels": {"G₀W₀_levels_[binding_eV,kinetic_eV,electrons,make-up]": [[7.8, 12.5, 2, "61% Ge 4p, 22% Ge 4s"], [10.3, 14.1, 2, "60% H 1s, 38% Ge 4p"], [11.3, 37.5, 2, "48% N 2p, 26% H 1s"], [14.3, 33.1, 4, "48% C 2p, 36% H 1s"], [15.0, 28.2, 2, "60% C 2p, 37% H 1s"], [15.4, 19.6, 2, "37% H 1s, 30% C 2p"], [16.3, 36.2, 2, "46% C 2p, 31% N 2p"], [17.6, 26.6, 2, "28% C 2p, 26% N 2p"], [18.0, 26.6, 2, "37% N 2p, 27% C 2p"], [22.2, 38.2, 2, "35% H 1s, 28% C 2s"], [24.0, 38.5, 2, "48% C 2s, 30% H 1s"], [29.7, 47.9, 2, "48% N 2s"], [280.9, 435.5, 4, "99% C 1s", "DFT's"], [393.9, 601.4, 2, "100% N 1s", "DFT's"]], "BEB_cross_section_Å²": {"8 eV": 0.0987, "10 eV": 0.913, "12 eV": 2.0, "15 eV": 3.64, "20 eV": 6.73, "30 eV": 10.8, "50 eV": 13.7, "70 eV": 13.9, "100 eV": 13.1, "200 eV": 9.94, "500 eV": 5.65, "1000 eV": 3.38}, "its_peak": {"eV": 63, "Å²": 13.9}, "BEB_rate_coefficient_for_Maxwellian_electrons_m³_per_s": {"kT = 2 eV": 1.1e-15, "kT = 3 eV": 5.9e-15, "kT = 5 eV": 2.8e-14, "kT = 10 eV": 1.2e-13}, "agreement": "Its first level, at 7.75 eV, is 1% above ωB97M-V's vertical ionisation energy. Its peak is 9% above that on Hartree–Fock's levels, and its rate at kT = 3 eV is 6% above theirs."}, "in_ωB97M-V": {"dipole_moment_D": 4.78, "mean_polarisability_Å³": 11.6}, "atoms_in_ωB97X-D3(BJ)_Å": "Ge 0.000 0.000 0.000; H 0.152 -0.851 1.343; H -0.927 -1.101 -0.693; C 1.767 -0.926 -2.215; N 1.678 -1.080 -0.757; C 2.905 -0.662 -0.066; H 2.632 -1.470 -2.630; H 0.840 -1.298 -2.672; H 1.864 0.145 -2.447; H 1.474 -2.048 -0.530; H 2.792 -0.846 1.011; H 3.043 0.418 -0.222; H 3.790 -1.201 -0.445", "run_times": ["ωB97X-D3(BJ) relaxations of a neutral species, with its vibrations, and its single points in four functionals and with spin–orbit coupling, and its ions at that structure, its Hartree–Fock orbitals and its dipole in small fields, in PySCF (13 atoms): 368 s on 4 vCPUs (AMD EPYC).", "ωB97X-D3(BJ) single points of a neutral and its cation, with the neutral's Hartree–Fock orbitals and G0W0 levels, in PySCF (13 atoms): 65 s on 4 vCPUs (Intel Xeon)."]}